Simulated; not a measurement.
{"molecule": "Sc(SH)3", "what": "How tris(sulfanyl)scandium ionises, takes up an electron and breaks into ions, in the gas", "formula": "H3S3Sc", "ligands": {"SH": "sulfanyl"}, "about": "Each species is calculated as one molecule in vacuum, in its lowest form found. Molecules are chosen to fill series, and some have never been made.", "series": ["The ions of M(SH)3, in the gas", "The ions of ScX3, in the gas", "The ions of ScCp₃₋ₙ(SH)ₙ, in the gas", "The ions of ScCl₃₋ₙ(SH)ₙ, in the gas", "The ions of Sc(SH)ₙ, in the gas", "Ions by the loss of SH from M(SH)3, in the gas", "Ions by the loss of X from ScX3, in the gas", "Ions by the loss of SH from Sc(SH)ₙ, in the gas"], "method": {"program": "PySCF 2.15.1, with density fitting. Our own code converges most of its orbitals, by direct minimisation, moves the atoms, and does some of its sums in a faster order.", "structures": "Relaxed in ωB97X-D3(BJ) and def2-TZVP (def2-SVP on C and H past 12 atoms), with core potentials beyond Kr, and with diffuse s and p functions for an anion. Differences of its forces gave the harmonic vibrations. Hirshfeld's charges and spins rest on spherical, spin-restricted Hartree–Fock atoms in their ground configurations, with fractional fillings.", "search": "A neutral's shapes, conformers and spins were searched with the learned potential OrbMol-v2, and then with DFT. Each ion was relaxed in its likely spins, first in def2-SVP, from the neutral's structure, from forms that the potential proposed and, with up to 8 atoms, from stretched and bent ones. It's the lowest form that any start reached, even if its bonds changed. Other isomers weren't searched for, and may lie lower.", "energies": "Differences of single points on those structures, with all electrons and scalar relativity (X2C), in x2c-TZVPPall with diffuse s, p and d functions (on H, x2c-TZVPall with a diffuse s). Each electronic state is the lowest found in ωB97X-D3(BJ), and the other methods start from it. Open shells are unrestricted, and so is a singlet where that was found to lower it. The main method is ωB97M-V, whose VV10 term is added after convergence, and B2GP-PLYP is a double hybrid. Each species has the spin that is lowest in ωB97M-V, unless all three other functionals put another lower. PBE0, and r²SCAN more so, tend to spread a hole or an extra electron too widely, which makes such ions too stable. An anion counts only if it holds its electron, in ωB97M-V and at its own structure, since the energy of one that doesn't depends on the basis.", "CCSD(T)": "On BHandHLYP's determinant of the same state, in x2c-QZVPPall with diffuse s to f functions (on H, x2c-TZVPPall with diffuse s and p). The empty orbitals are cut to the natural ones with fillings over about 10⁻⁴, and MP2 adds the rest. The valence is correlated, with the outer core of groups 1 to 12 and the filled d shell of groups 13 and 14. It isn't extrapolated to a complete basis.", "shared_terms": "Every method's value includes the same spin–orbit shift, from two-component X2C with Boettger's screening, in a split-valence basis, with 30% exact and 70% non-collinear Slater exchange, whose spin part is scaled where a transition metal's spin would otherwise change. In tests that scaling itself lowered a state by up to 0.14 eV (2% of an ionisation energy), and which states had it isn't recorded. The shift can also miss much of a degenerate level's lowering, which matters most in small radicals of heavy metals. Adiabatic values and thresholds are for 0 K, with the same unscaled zero-point energies. Vertical ones have none. An affinity is positive where the anion lies below the neutral.", "neutrals_whose_search_was_refined_in_PBE0-D3(BJ)_in_dft": ["Sc(SH)3", "Sc(SH)2", "SH"]}, "checks_against_measurements": ["On 24 measured vertical ionisation energies of transition metals' compounds (d⁰ and d¹⁰ halides and oxides, metallocenes and two carbonyls), ωB97M-V is off by a mean of 0.22 eV (2.3%), which passes the limit of 5% that was set beforehand, as do its trends. It had no case like this one, so this counts as unchecked.", "On 23 measured adiabatic ionisation energies of transition metals' compounds (small oxides, carbonyls, Cp compounds and three monofluorides), ωB97M-V is off by a mean of 0.22 eV (2.9%), which passes the limit of 5% that was set beforehand, as do its trends. It had no case like this one, so this counts as unchecked.", "On 36 measured adiabatic electron affinities of transition metals' compounds (mostly oxides and carbonyls, with only two halides), ωB97M-V is off by a mean of 0.20 eV (9.8%), which passes the limit of 12% that was set beforehand, as do its trends. It had no case like this one, so this counts as unchecked.", "On 14 measured vertical detachment energies (two thirds of them of metal halides' closed-shell anions), ωB97M-V is off by a mean of 0.13 eV (2.7%), but that is too few to judge. It gave no value for 1 more. Its mean signed error is -2.0%, and its largest is 0.22 eV. Its differences between related molecules are 17% off, and 5 of the 5 that are clearly not zero have the right sign. The other methods' mean errors are PBE0-D3(BJ) 11.1% on 14, r²SCAN-D4 15.0% on 14, B2GP-PLYP-D3(BJ) 5.4% on 14, CCSD(T) 1.2% on 14.", "On 16 measured thresholds of dissociative ionisation (of halomethanes, three hydrides and three carbonyls), ωB97M-V is off by a mean of 0.25 eV (2.1%), which passes the limit of 3% that was set beforehand, as do its trends. It had no case like this one, so this counts as unchecked.", "Vertical affinities and the other thresholds have no check of their own."], "check_of_the_search": "120 of these molecules, of up to 25 atoms, were drawn at random and calculated again from other starts, with twice the search. Of 63 main-group ones, 59 kept their ionisation energies and adiabatic affinity within 0.05 eV (about 0.5% of an ionisation energy), and in 1 a value changed by over 0.2 eV or only one search found the ion. Of 57 with a transition metal, 54 kept their ionisation energies and adiabatic affinity within 0.05 eV (about 0.5% of an ionisation energy), and in none a value changed by over 0.2 eV or only one search found the ion.", "check_in_a_second_code": "Psi4 1.11 repeated ωB97M-V's single points for 56 small molecules drawn at random, from its own first guess and with no search for the electronic state. Of 99 adiabatic ionisation energies and affinities, 88 agree within 0.02 eV (about 0.2% of an ionisation energy, or 1% of an affinity), and 9 differ by over 0.1 eV. In 8 of those Psi4's total energies are the higher, as they would be if it stopped in a higher state. The median difference is 0.3 meV. ", "ionisation": {"vertical_ionisation_energy": {"eV": {"ωB97M-V": 10.03, "PBE0-D3(BJ)": 9.53, "r²SCAN-D4": 9.28, "B2GP-PLYP-D3(BJ)": 9.96, "CCSD(T)": 10.1}, "agreement": "They agree on its sign, and span 0.82 eV (8% of ωB97M-V's).", "of_which_eV": {"spin–orbit": 0.0}}, "adiabatic_ionisation_energy": {"eV": {"ωB97M-V": 9.06, "PBE0-D3(BJ)": 8.83, "r²SCAN-D4": 8.78, "B2GP-PLYP-D3(BJ)": 9.01, "CCSD(T)": 9.16}, "agreement": "They agree on its sign, and span 0.38 eV (4% of ωB97M-V's).", "of_which_eV": {"zero-point": 0.03, "spin–orbit": 0.0}}, "the_ion's_relaxation_from_the_neutral's_structure_in_ωB97M-V_eV": -1.01, "the_orbital_that_is_emptied_in_ωB97M-V": {"percent_on": {"S 3p": 89, "Sc 3d": 8}, "rms_radius_Å": 1.4, "without_that_electron_it_is_a": "doublet"}}, "attachment": {"vertical_electron_affinity": {"eV": {"ωB97M-V": 1.24, "PBE0-D3(BJ)": 1.22, "r²SCAN-D4": 1.19, "B2GP-PLYP-D3(BJ)": 1.11, "CCSD(T)": 1.18}, "agreement": "They agree on its sign, and span 0.13 eV (10% of ωB97M-V's).", "of_which_eV": {"spin–orbit": 0.0}}, "adiabatic_electron_affinity": {"eV": {"ωB97M-V": 1.59, "PBE0-D3(BJ)": 1.52, "r²SCAN-D4": 1.5, "B2GP-PLYP-D3(BJ)": 1.43, "CCSD(T)": 1.47}, "agreement": "They agree on its sign, and span 0.16 eV (10% of ωB97M-V's).", "of_which_eV": {"zero-point": 0.04, "spin–orbit": 0.0}}, "anion's_vertical_detachment_energy": {"eV": {"ωB97M-V": 1.83, "PBE0-D3(BJ)": 1.78, "r²SCAN-D4": 1.74, "B2GP-PLYP-D3(BJ)": 1.67, "CCSD(T)": 1.71}, "agreement": "They agree on its sign, and span 0.16 eV (9% of ωB97M-V's).", "of_which_eV": {"spin–orbit": 0.0}}, "the_ion's_relaxation_from_the_neutral's_structure_in_ωB97M-V_eV": -0.31, "the_extra_electron's_orbital_in_the_relaxed_anion_in_ωB97M-V": {"percent_on": {"Sc 3d": 60, "Sc 4s": 22, "beyond the free atoms' filled and partly filled shells": 16}, "rms_radius_Å": 1.6, "without_that_electron_it_is_a": "singlet"}}, "breaking": {"a_threshold_is": "The least energy that an electron has to bring, for two parts at rest in their lowest forms. An ion can appear later than that, since no barrier or rate of breaking is calculated, and attachment happens only at the molecule's resonances, which aren't calculated either. A negative threshold means that the step gives out energy. To break a bond into neutrals or an ion pair, an electron usually has to excite the molecule first, which can take several eV more than the energy given. Only the breaks that are listed were calculated, and another, such as one within a ligand or the loss of H2 or HX, may need less.", "breaks": [{"parts": [{"species": "Sc(SH)2", "name": "bis(sulfanyl)scandium", "spins": {"Sc(SH)2": "doublet", "Sc(SH)2⁺": "singlet", "Sc(SH)2⁻": "singlet"}, "in_ωB97M-V_eV": {"adiabatic ionisation energy": 6.77, "adiabatic electron affinity": 1.46}}, {"species": "SH", "name": "sulfanyl radical", "spins": {"SH": "doublet", "SH⁺": "triplet", "SH⁻": "singlet"}, "in_ωB97M-V_eV": {"adiabatic ionisation energy": 10.39, "adiabatic electron affinity": 2.27}}], "thresholds": [{"bond dissociation energy at 0 K": "Sc(SH)3 → Sc(SH)2 + SH", "eV": {"ωB97M-V": 3.87, "PBE0-D3(BJ)": 3.91, "r²SCAN-D4": 3.99, "B2GP-PLYP-D3(BJ)": 4.02, "CCSD(T)": 4.06}, "agreement": "They agree on its sign, and span 0.19 eV (5% of ωB97M-V's).", "of_which_eV": {"zero-point": -0.09, "spin–orbit": -0.03}}, {"dissociative ionisation": "e⁻ + Sc(SH)3 → Sc(SH)2⁺ + SH + 2 e⁻", "eV": {"ωB97M-V": 10.64, "PBE0-D3(BJ)": 10.59, "r²SCAN-D4": 10.53, "B2GP-PLYP-D3(BJ)": 10.7, "CCSD(T)": 10.77}, "agreement": "They agree on its sign, and span 0.24 eV (2% of ωB97M-V's).", "of_which_eV": {"zero-point": -0.07, "spin–orbit": -0.03}, "dissociation_energy_of_Sc(SH)3⁺_into_these_in_ωB97M-V_eV": 1.58}, {"dissociative ionisation": "e⁻ + Sc(SH)3 → Sc(SH)2 + SH⁺ + 2 e⁻", "eV": {"ωB97M-V": 14.25, "PBE0-D3(BJ)": 14.27, "r²SCAN-D4": 14.36, "B2GP-PLYP-D3(BJ)": 14.31, "CCSD(T)": 14.41}, "agreement": "They agree on its sign, and span 0.16 eV (1% of ωB97M-V's).", "of_which_eV": {"zero-point": -0.1, "spin–orbit": 0.0}, "dissociation_energy_of_Sc(SH)3⁺_into_these_in_ωB97M-V_eV": 5.2}, {"dissociative attachment": "e⁻ + Sc(SH)3 → Sc(SH)2⁻ + SH", "eV": {"ωB97M-V": 2.41, "PBE0-D3(BJ)": 2.62, "r²SCAN-D4": 2.7, "B2GP-PLYP-D3(BJ)": 2.56, "CCSD(T)": 2.47}, "agreement": "They agree on its sign, and span 0.29 eV (12% of ωB97M-V's).", "of_which_eV": {"zero-point": -0.11, "spin–orbit": -0.03}, "dissociation_energy_of_Sc(SH)3⁻_into_these_in_ωB97M-V_eV": 4.0}, {"dissociative attachment": "e⁻ + Sc(SH)3 → Sc(SH)2 + SH⁻", "eV": {"ωB97M-V": 1.6, "PBE0-D3(BJ)": 1.72, "r²SCAN-D4": 1.78, "B2GP-PLYP-D3(BJ)": 1.84, "CCSD(T)": 1.81}, "agreement": "They agree on its sign, and span 0.24 eV (15% of ωB97M-V's).", "of_which_eV": {"zero-point": -0.1, "spin–orbit": 0.0}, "dissociation_energy_of_Sc(SH)3⁻_into_these_in_ωB97M-V_eV": 3.19}, {"ion pair": "e⁻ + Sc(SH)3 → Sc(SH)2⁺ + SH⁻ + e⁻", "eV": {"ωB97M-V": 8.37, "PBE0-D3(BJ)": 8.4, "r²SCAN-D4": 8.33, "B2GP-PLYP-D3(BJ)": 8.52, "CCSD(T)": 8.52}, "agreement": "They agree on its sign, and span 0.19 eV (2% of ωB97M-V's).", "of_which_eV": {"zero-point": -0.07, "spin–orbit": 0.0}}]}], "notes": ["In ωB97M-V the lowest dissociative ionisation here is e⁻ + Sc(SH)3 → Sc(SH)2⁺ + SH + 2 e⁻, at 10.64 eV. It's the lowest in the other methods too.", "In ωB97M-V the lowest dissociative attachment here is e⁻ + Sc(SH)3 → Sc(SH)2 + SH⁻, at 1.60 eV. It's the lowest in the other methods too."]}, "structures": [{"species": "Sc(SH)3", "spin": "singlet", "in_ωB97X-D3(BJ)": {"parts": [{"part": "Sc", "count": 1, "Hirshfeld_charge_e": 0.58}, {"part": "SH", "count": 3, "distances_Å": {"Sc–S": 2.371}, "Hirshfeld_charge_e": -0.19}], "angles_degrees": {"S–Sc–S": [120]}, "zero_point_energy_eV": 0.71, "harmonic_wavenumbers_cm⁻¹": "62 77 78 138 198 200 319 401 401 426 514 514 2711 2711 2711", "atoms_Å": "Sc 0.000 0.000 0.000; S -0.596 0.124 -2.291; H 0.687 -0.133 -2.610; S -1.640 0.368 1.672; H -2.552 0.546 0.698; S 2.235 -0.496 0.617; H 1.870 -0.406 1.909"}}, {"species": "Sc(SH)3⁺", "spin": "doublet", "⟨S²⟩_in_ωB97M-V": 0.76, "starts_relaxed": {"by the learned potential": 28, "by DFT": 7}, "in_ωB97X-D3(BJ)": {"parts": [{"part": "Sc", "count": 1, "Hirshfeld_charge_e": 0.81, "Hirshfeld_spin": 0.01}, {"part": "SH", "count": 2, "distances_Å": {"Sc–S": 2.425}, "Hirshfeld_charge_e": 0.12, "Hirshfeld_spin": 0.5}, {"part": "SH", "count": 1, "distances_Å": {"Sc–S": 2.297}, "Hirshfeld_charge_e": -0.04, "Hirshfeld_spin": 0.0}], "angles_degrees": {"S–Sc–S": [72, 107, 111]}, "zero_point_energy_eV": 0.744, "harmonic_wavenumbers_cm⁻¹": "81 84 127 179 300 337 386 401 416 475 523 556 2695 2718 2722", "atoms_Å": "Sc 0.000 0.000 0.000; S -1.221 -0.199 -2.086; H -0.679 -1.411 -2.308; S -2.077 -1.159 0.441; H -2.883 -0.083 0.429; S 1.689 -1.552 0.114; H 1.161 -2.040 1.255"}}, {"species": "Sc(SH)3⁻", "spin": "doublet", "⟨S²⟩_in_ωB97M-V": 0.75, "starts_relaxed": {"by the learned potential": 28, "by DFT": 7}, "in_ωB97X-D3(BJ)": {"parts": [{"part": "Sc", "count": 1, "Hirshfeld_charge_e": 0.15, "Hirshfeld_spin": 0.92}, {"part": "SH", "count": 1, "distances_Å": {"Sc–S": 2.476}, "Hirshfeld_charge_e": -0.39, "Hirshfeld_spin": 0.04}, {"part": "SH", "count": 2, "distances_Å": {"Sc–S": 2.498}, "Hirshfeld_charge_e": -0.39, "Hirshfeld_spin": 0.02}], "angles_degrees": {"S–Sc–S": [116, 120, 124]}, "zero_point_energy_eV": 0.671, "harmonic_wavenumbers_cm⁻¹": "56 68 68 77 137 160 235 308 346 399 428 454 2644 2714 2727", "atoms_Å": "Sc 0.000 0.000 0.000; S -0.612 -0.181 -2.393; H -0.129 1.080 -2.426; S -1.651 0.915 1.636; H -2.569 0.945 0.657; S 2.200 -0.723 0.931; H 1.781 -0.285 2.131"}}], "run_times": ["ωB97X-D3(BJ) relaxations of a neutral species, with its vibrations, and its single points in four functionals and with spin–orbit coupling, and its ions at that structure, its Hartree–Fock orbitals and its dipole in small fields, in PySCF, 3 runs (2 to 7 atoms): 40 to 450 s each on 4 vCPUs (AMD EPYC).", "CCSD(T) in a quadruple-zeta basis, in PySCF, 9 runs (5 to 7 atoms): 55 to 1,046 s each on 8 vCPUs (AMD EPYC).", "search over the ions' shapes, conformers and spins, with the learned potential OrbMol-v2, 2 runs (5 to 7 atoms): 31 to 32 s each on 4 vCPUs (AMD EPYC).", "ωB97X-D3(BJ) relaxations of a cation, with its vibrations, and its single points in four functionals and with spin–orbit coupling, in PySCF, 3 runs (2 to 7 atoms): 25 to 880 s each on 4 vCPUs (AMD EPYC).", "ωB97X-D3(BJ) relaxations of an anion, with its vibrations, and its single points in four functionals and with spin–orbit coupling, in PySCF, 3 runs (2 to 7 atoms): 28 to 924 s each on 4 vCPUs (AMD EPYC).", "CCSD(T) in a quadruple-zeta basis, in PySCF, 3 runs (2 atoms): 8 to 18 s each on 4 vCPUs (AMD EPYC)."]}